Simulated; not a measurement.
{"formula": "Ag3CuF7", "space_group": "Cm", "property": "relaxed structure and formation energy", "method": {"name": "r²SCAN", "program": "dft", "known_error": "On oxides and halides in our tests, it missed measured formation enthalpies by 0.07 eV per atom and volumes by 1% on average. Its competing phases and elements may have used any of our builds. Put on one zero, their energies agreed within 0.13 meV per atom in nine of ten, but about one magnetic run in fifty ended in another state."}, "notes": ["DFT took every step of the relaxation. No distortion of lower symmetry was looked for, except any that an order of spins or orbitals brings, so the crystal may be unstable against one.", "The hull is built from a list of measured and predicted phases of these elements, in the same method. Most of those were relaxed by a learned potential and then loosely by DFT, which in a few left the potential's cell as it was.", "In our tests the cohesive energies of 22 transition metals missed by 0.4 eV per atom on average, and a compound carries its elements' errors in proportion.", "A label such as Ag1 counts that element's sites, in the structure's order.", "The formation energy is relative to fcc Ag, fcc Cu and F₂ molecules.", "Our list of phases has no other structure of this formula, so none was compared.", "Without a U, r²SCAN can turn an insulating oxide or halide with moments into a metal.", "r²SCAN can give a metal moments that are too large, or that the real one lacks, and can choose the wrong order."], "caution": "Some of these results are doubtful; see the notes after them.", "values": {"formation_energy_eV_per_atom": -1.41, "energy_above_hull_meV_per_atom": 47, "cohesive_energy_eV_per_atom": 3.11, "band_gap_eV": 0.0, "states_at_fermi_level_per_eV_per_atom": 0.17, "unenhanced_sommerfeld_coefficient_mJ_per_K2_per_mol_of_atoms": 0.39, "density_g_per_cm3": 5.82, "volume_Å3_per_atom": 13.48, "magnetic_order": "ferromagnetic", "kind_of_order_is_decided_in_this_method": false, "net_moment_μB_per_formula_unit": 3.0, "dimensions_of_bonding": 3, "is_polar": true, "nearest_neighbours_Å": {"Cu–F": 1.9, "Ag–F": 2.13}, "neighbours": {"Ag1": "7 F (2 at 2.18 to 2.21 and 5 at 2.49 to 2.57 Å, the nearest two 169° apart)", "Ag2": "7 F at 2.13 to 2.73 Å and 1 Ag at 2.94 Å", "Cu": "6 F at 1.90 to 1.97 Å [CuF₆ octahedron, angles 84 to 95°]", "F1, F4 and F5": "1 Cu at 1.90 to 1.94 Å and 3 Ag (1 at 2.18 to 2.23 and 2 at 2.50 to 2.73 Å)", "F2": "1 Cu at 1.97 Å and 3 Ag (1 at 2.21 and 2 at 2.43 Å)", "F3": "3 Ag (2 at 2.13 and 1 at 2.49 Å, the nearest two 156° apart)"}, "shortest_distances_of_other_pairs_Å": {"Ag–Cu": 3.36}, "lowest_mixture_of_other_formulas": [{"formula": "Ag3CuF8", "space_group": "R-3m", "share_of_atoms": 0.545, "formation_energy_eV_per_atom": -1.467, "structure_is_by_analogy": true}, {"formula": "Ag3CuF6", "space_group": "P2_1/c", "share_of_atoms": 0.455, "formation_energy_eV_per_atom": -1.444, "structure_is_from": "OQMD"}], "energy_above_that_mixture_meV_per_atom": 47, "lower_form_from_a_second_start": {"space_group": "Cm", "cell": {"a": 7.872, "b": 7.419, "c": 5.947, "beta": 123.2}, "sites": [["Ag", "2a", 0, 0, 0], ["Ag", "4b", 0.0073, 0.2546, 0.5534], ["Cu", "2a", 0.5045, 0, 1.05], ["F", "2a", 0.3506, 0, 0.2096], ["F", "2a", 0.6244, 0, 0.8369], ["F", "2a", 1.0049, 0, 0.3978], ["F", "4b", 0.1705, 0.3143, 0.2878], ["F", "4b", 0.341, 0.1948, 0.8201]]}}, "structure": {"cell": {"a": 7.937, "b": 7.114, "c": 6.066, "beta": 119.99}, "sites": [["Ag", "2a", 0, 0, 0], ["Ag", "4b", 0.0065, 0.2937, 0.4832], ["Cu", "2a", 0.4958, 0, 0.9735], ["F", "2a", 0.2978, 0, 0.0714], ["F", "2a", 0.6823, 0, 0.848], ["F", "2a", 0.9871, 0, 0.4017], ["F", "4b", 0.1242, 0.3082, 0.2207], ["F", "4b", 0.374, 0.1997, 0.7319]], "relaxed_in": "r²SCAN", "before_relaxation": {"source": "a calculated one from the Alexandria database", "space_group": "Cm", "cell": {"a": 8.101, "b": 7.388, "c": 6.151, "beta": 119.27}, "sites": [["Ag", "2a", 0, 0, 0], ["Ag", "4b", 0.0254, 0.2787, 0.5055], ["Cu", "2a", 0.495, 0, 0.978], ["F", "2a", 0.2879, 0, 0.0655], ["F", "2a", 0.6797, 0, 0.8186], ["F", "2a", 0.9752, 0, 0.3885], ["F", "4b", 0.1165, 0.3109, 0.2226], ["F", "4b", 0.383, 0.1981, 0.7366]]}}, "notes_on_the_results": {"notes": ["The states at the Fermi level are averaged over about 0.1 eV. Its bands overlap so little that this average may be what gives it most of them, so they and the Sommerfeld coefficient are only rough.", "A second start reached a lower form with another magnetic state, so the kind of order isn't decided.", "Through its 7 F, each Ag shares edges with 6 Ag and 2 Cu, and corners with 2 Ag and 2 Cu. Through its 6 F, Cu shares edges with 6 Ag, and corners with 6 Ag.", "Started from a learned potential's guess instead, DFT relaxes the crystal into another form, with space group Cm and 13.21 Å³ per atom, which is 6 meV per atom lower, and which the energy above the hull doesn't count. That form is antiferromagnetic, with moments of up to 1.10 μB within atomic spheres.", "Neighbours in that form: Ag1 has 7 F at 2.32 to 2.77 Å. Ag2 has 7 F at 2.10 to 2.58 Å. Cu has 6 F at 1.89 to 1.95 Å [CuF₆ octahedron, angles 84 to 98°]. F1 and F2 have 1 Cu at 1.91 to 1.95 Å and 3 Ag at 2.30 to 2.56 Å. F3 has 3 Ag (2 at 2.10 and 1 at 2.34 Å). F4 and F5 have 1 Cu at 1.89 to 1.92 Å and 3 Ag (1 at 2.25 to 2.28 and 2 at 2.52 to 2.77 Å). The shortest Ag–Ag distance is 3.28 Å and Ag–Cu 3.48 Å.", "The other values and the later notes are of the crystal, and not of that form.", "Any gap is under 0.05 eV, as the valence and conduction bands touch or nearly do."]}, "run_times": {"relaxation_and_ground_state": ["The learned potential PET-MAD, first guess at the structure, which DFT may not use (11 atoms): 11 s on 4 vCPUs (Intel Xeon).", "r²SCAN single point, 9 runs (11 atoms): from 15 s (128 k-points, light settings) to 36 s (175 k-points, spin-polarised, light settings) on 4 vCPUs (AMD EPYC), summing to 3.9 min.", "r²SCAN single point, 33 runs (spin-polarised): from 11 s (11 atoms, 180 k-points, light settings) to 97 s (22 atoms, 392 k-points) on 16 vCPUs (AMD EPYC), summing to 12 min.", "r²SCAN relaxation, 5 runs (spin-polarised): from 13 s (11 atoms, 128 k-points, 2 steps) to 53 s (11 atoms, 252 k-points, 11 steps) on 16 vCPUs (AMD EPYC), summing to 2.7 min.", "r²SCAN single point with band energies, 3 runs (11 atoms, 784 k-points, spin-polarised): from 49 s (bands at 10 k-points) to 67 s (bands at 394 k-points) on 16 vCPUs (AMD EPYC), summing to 2.8 min.", "Together these used 4.9 vCPU-hours."]}}